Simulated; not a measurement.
{"material": "amorphous SiO₂/largely crystalline HfO₂ with an oxide layer of 50% Ra and 50% Zr, at 10.9×10¹⁴ cations/cm²", "family": "thinner and thicker dipole layers between amorphous silica and largely crystalline hafnia", "design": {"dopant": "Ra", "codopant": "Zr", "share": 50, "cations": 12}, "added_cations_1e14_per_cm2": {"Ra": 5.44, "Zr": 5.44}, "method": "Learned potentials made this structure. NEP89 quenched the two films, and PET-MAD relaxed them, and then, with every mass set to 25 u, melted the middle of the stack at 5000 K, held it at 3200 K for 4.5 ps, cooled it to 1400 K in 9 ps and then to 100 K, and relaxed it. r²SCAN at 500 eV (PAW, Γ point, dipole correction) then relaxed it for up to 12 steps, towards 0.12 eV/Å. Atoms tagged 0 stayed where the potentials put them, and those tagged 2 moved as one body. The undoped stacks' and crystalline oxides' values were calculated beforehand in the DFT code, with the same PAW files. A threshold shift is the vacuum step of a blank, which is the same stack with a layer of HfO₂, less this stack's. The blank's layer has as many cations as this one. What HSE06 adds to the blank is taken from a blank with eight. No cell was tested for whether bonds still join the silica to the hafnia.", "check_against_measurements": "At this dose the method failed its check. With La, Al and Y, mean shifts from the blank were 0.37 V off, where predicting no shift gives 0.29, though the three came out in the measured order. From the stack with no layer, which wasn't the check's zero, they were 0.20 V off. The measured values were interpolated or scaled from other doses, and the other elements and quantities are unchecked at this one. No measured shift was compared for Ra. No measured shift was compared for Zr.", "limits": "There is no silicon channel, gate metal or fixed charge, and the layer was put at the interface by hand. The potentials have no explicit long-range electrostatics. PET-MAD's energies favour large dipoles more than r²SCAN's do, so it probably exaggerates differences between layers. The slab's free faces can set its gap. The melt's height is fixed by an assumed volume for each oxide, which the added thickness mostly repeats.", "note": "This is one small glass. Its step scatters from glass to glass by 0.6 to 1.2 V, depending on the layer, so only the mean of many is a prediction. A state's shares are as the DFT code divides it among the atoms, and another division would give other shares.", "zero_of_the_shifts": "The blank only adds HfO₂ to HfO₂, which should shift nothing, yet its vacuum step lies 0.41 ± 0.05 V from that of the stack with no layer, for an unknown cause. So the zero of these shifts is unsure by about that much, and those from the blank were mostly more negative than the measured ones.", "threshold_shift_of_all_cells_V": {"mean": -0.946, "standard_error": 0.072, "cells": 127, "mean_from_the_stack_with_no_layer": -0.534}, "r2SCAN": {"vacuum_step_hafnia_less_silica_eV": -0.774, "slab_gap_eV": 3.329, "highest_filled_state_shares": {"Si": 0.0, "O": 0.95, "Hf": 0.01, "Zr": 0.03, "Ra": 0.01}, "lowest_empty_state_shares": {"Si": 0.0, "O": 0.4, "Hf": 0.59, "Zr": 0.0, "Ra": 0.01}, "threshold_shift_V": -0.946, "largest_force_left_eV_per_angstrom": 0.097, "dopants": {"Ra": {"effective_coordination_number": 6.38, "oxygen_bond_angstrom": 2.839, "share_of_its_oxygens_on_Si": 0.28, "share_of_its_oxygens_on_Hf": 0.56}, "Zr": {"effective_coordination_number": 5.09, "oxygen_bond_angstrom": 2.058, "share_of_its_oxygens_on_Si": 0.48, "share_of_its_oxygens_on_Hf": 0.32}}, "Si_O_Si_bridges": 42, "oxygens_on_one_Si": 12, "O_O_bonds": 0}, "structure_from_the_learned_potentials": {"cell_angstrom": [10.5, 10.5, 32.0], "elements": "Si O O Si Si O O O O Si O O O Si O Si O Si O O O O Si O Si Si Si Si O O Si O O O Si Si Si Si O O O O Si O O O Si O O O O O O O O Si O O O O O O O O O Si O Si O Si O Si O O O Hf O O Hf O Hf Hf Hf O O Hf Hf O Hf O O O Hf O Hf O O O O O Hf Hf O O Hf O Hf O O O O O O Hf Hf O O Hf O O O O O Hf O Hf O O O Hf O Hf O O O Hf Hf O O Hf O O O O O O Zr Zr Zr Zr Ra O O O O O O O O Ra O Ra Zr O O Ra Zr O O O Ra O O Ra", "tags": "011110101110101011011100011100110011010010000101001111111101111000100001212211212121211222211211112122212211112111122122121122222212211212112121111111111111111111111111111111", "positions_angstrom": [[6.169, 8.598, 8.866], [2.242, 8.985, 13.91], [9.853, 3.123, 10.26], [9.729, 9.967, 11.417], [7.731, 8.943, 13.535], [3.147, 6.063, 7.107], [5.721, 5.925, 12.215], [7.966, 6.501, 6.364], [5.55, 7.996, 10.265], [0.84, 2.789, 14.218], [3.869, 9.727, 15.788], [3.481, 0.656, 8.527], [3.47, 4.586, 15.316], [1.668, 5.991, 7.797], [0.215, 5.321, 17.278], [1.436, 3.488, 6.498], [5.011, 3.678, 10.981], [2.48, 8.87, 15.515], [7.749, 8.847, 9.058], [0.703, 2.817, 12.565], [5.18, 0.883, 10.558], [9.768, 8.548, 10.632], [9.06, 3.06, 6.844], [9.16, 4.525, 7.488], [2.323, 1.757, 8.714], [10.43, 3.907, 11.593], [3.66, 2.978, 15.409], [1.948, 6.344, 10.838], [2.502, 4.258, 5.485], [5.231, 5.897, 5.707], [8.662, 7.739, 9.804], [10.292, 2.571, 17.487], [0.892, 1.212, 9.236], [1.892, 6.64, 9.277], [6.348, 7.28, 11.49], [4.372, 0.346, 11.878], [6.396, 6.218, 6.851], [1.981, 9.074, 12.339], [6.425, 4.864, 7.788], [9.197, 1.808, 7.877], [6.465, 8.318, 12.7], [5.918, 7.503, 7.706], [6.14, 3.351, 7.211], [2.119, 2.193, 7.162], [5.834, 2.175, 8.281], [2.807, 2.83, 9.875], [3.899, 4.96, 6.134], [1.596, 7.595, 11.787], [10.445, 3.09, 5.903], [4.702, 3.563, 6.462], [3.55, 6.115, 10.952], [0.73, 10.084, 12.022], [0.946, 5.118, 11.186], [4.966, 2.327, 14.671], [0.581, 4.312, 14.741], [3.535, 2.939, 11.331], [3.357, 1.589, 12.154], [9.214, 0.638, 10.4], [7.493, 2.953, 6.329], [2.251, 2.273, 14.887], [7.794, 6.874, 10.884], [8.591, 10.007, 12.605], [8.493, 5.594, 15.699], [9.209, 6.753, 8.695], [0.376, 6.528, 6.876], [5.028, 0.92, 8.945], [8.658, 7.68, 13.85], [9.854, 1.72, 9.359], [5.696, 10.062, 8.445], [9.309, 6.097, 7.246], [1.32, 4.409, 7.858], [4.454, 5.048, 11.716], [7.366, 10.161, 24.697], [5.35, 3.773, 22.925], [2.112, 2.426, 26.463], [5.616, 3.797, 24.988], [1.016, 7.747, 19.266], [2.185, 1.446, 21.946], [3.868, 6.38, 26.091], [1.937, 4.072, 22.898], [2.116, 3.796, 24.99], [3.98, 8.043, 22.007], [9.115, 9.047, 24.99], [8.515, 9.099, 22.705], [5.618, 5.235, 26.514], [5.83, 6.208, 19.418], [2.124, 6.283, 19.692], [7.364, 7.635, 24.506], [0.368, 6.382, 26.091], [0.363, 7.634, 24.506], [9.116, 7.677, 26.464], [6.862, 7.717, 20.483], [0.414, 5.716, 22.585], [5.617, 10.485, 26.513], [3.789, 0.461, 22.568], [5.263, 6.481, 22.431], [5.351, 2.07, 19.421], [6.838, 4.864, 20.725], [2.113, 7.675, 26.466], [9.642, 0.99, 22.627], [2.115, 9.046, 24.992], [7.367, 6.382, 26.09], [3.86, 7.634, 24.507], [0.567, 5.206, 20.673], [0.366, 1.133, 26.088], [0.366, 10.16, 24.7], [8.813, 4.334, 20.612], [6.113, 0.844, 16.863], [2.659, 5.35, 18.075], [7.973, 2.963, 18.797], [0.362, 2.384, 24.504], [5.646, 1.191, 22.154], [4.035, 7.133, 20.051], [9.182, 1.346, 19.151], [7.335, 7.463, 22.342], [9.116, 10.485, 26.514], [3.859, 2.384, 24.504], [5.878, 3.045, 21.088], [0.367, 4.911, 24.701], [2.116, 10.484, 26.514], [2.361, 6.581, 22.053], [5.613, 2.427, 26.459], [2.491, 9.23, 22.915], [3.86, 5.012, 22.456], [2.118, 5.234, 26.515], [3.866, 1.133, 26.089], [9.113, 2.427, 26.46], [3.866, 4.91, 24.7], [5.613, 7.676, 26.462], [9.116, 3.798, 24.988], [6.3, 7.398, 17.916], [7.366, 1.133, 26.087], [3.865, 10.16, 24.7], [7.778, 2.547, 21.449], [8.141, 0.093, 20.377], [5.615, 9.048, 24.989], [7.722, 0.602, 22.3], [7.361, 2.386, 24.503], [10.232, 2.663, 20.435], [0.436, 2.414, 22.353], [9.117, 5.235, 26.514], [5.587, 9.052, 22.881], [7.367, 4.912, 24.698], [7.454, 3.27, 16.188], [5.648, 4.745, 18.03], [5.42, 0.244, 13.063], [5.379, 0.275, 15.147], [6.036, 2.791, 17.588], [9.025, 4.196, 17.272], [9.656, 5.961, 14.185], [2.41, 2.688, 19.067], [3.938, 2.582, 16.964], [1.225, 9.613, 16.239], [3.891, 9.828, 20.943], [10.224, 1.735, 14.787], [9.268, 4.552, 12.546], [0.564, 6.908, 15.089], [0.508, 0.511, 18.823], [8.878, 0.168, 17.398], [7.621, 2.503, 13.591], [3.373, 9.582, 11.644], [5.645, 6.316, 15.728], [0.047, 0.726, 16.626], [9.662, 4.029, 22.717], [4.036, 4.291, 20.667], [5.734, 9.793, 18.985], [1.811, 5.631, 16.145], [8.716, 5.409, 18.918], [7.114, 9.65, 14.847], [2.914, 7.395, 16.032], [9.385, 7.752, 17.596], [9.066, 6.401, 22.057], [3.266, 4.151, 12.455], [0.442, 9.435, 21.139]]}, "structure_after_r2SCAN": {"cell_angstrom": [10.5, 10.5, 32.0], "elements": "Si O O Si Si O O O O Si O O O Si O Si O Si O O O O Si O Si Si Si Si O O Si O O O Si Si Si Si O O O O Si O O O Si O O O O O O O O Si O O O O O O O O O Si O Si O Si O Si O O O Hf O O Hf O Hf Hf Hf O O Hf Hf O Hf O O O Hf O Hf O O O O O Hf Hf O O Hf O Hf O O O O O O Hf Hf O O Hf O O O O O Hf O Hf O O O Hf O Hf O O O Hf Hf O O Hf O O O O O O Zr Zr Zr Zr Ra O O O O O O O O Ra O Ra Zr O O Ra Zr O O O Ra O O Ra", "tags": "011110101110101011011100011100110011010010000101001111111101111000100001212211212121211222211211112122212211112111122122121122222212211212112121111111111111111111111111111111", "positions_angstrom": [[6.169, 8.598, 8.866], [2.413, 9.053, 13.843], [9.861, 3.135, 10.22], [9.744, 9.962, 11.39], [7.785, 8.96, 13.502], [3.147, 6.063, 7.107], [5.721, 5.915, 12.187], [7.966, 6.501, 6.364], [5.567, 7.998, 10.268], [0.965, 2.809, 14.122], [3.918, 9.822, 15.826], [3.481, 0.656, 8.527], [3.612, 4.647, 15.164], [1.668, 5.991, 7.797], [0.316, 5.406, 17.104], [1.436, 3.488, 6.498], [4.985, 3.715, 10.846], [2.6, 8.9, 15.463], [7.749, 8.847, 9.058], [0.769, 2.812, 12.47], [5.193, 0.895, 10.545], [9.786, 8.542, 10.606], [9.06, 3.06, 6.844], [9.16, 4.525, 7.488], [2.323, 1.757, 8.714], [10.451, 3.911, 11.557], [3.803, 3.044, 15.261], [1.951, 6.361, 10.842], [2.502, 4.258, 5.485], [5.231, 5.897, 5.707], [8.663, 7.74, 9.802], [10.432, 2.645, 17.386], [0.892, 1.212, 9.236], [1.892, 6.64, 9.277], [6.367, 7.268, 11.49], [4.337, 0.324, 11.826], [6.396, 6.218, 6.851], [2.003, 9.089, 12.304], [6.425, 4.864, 7.788], [9.197, 1.808, 7.877], [6.517, 8.27, 12.72], [5.918, 7.503, 7.706], [6.14, 3.351, 7.211], [2.119, 2.193, 7.162], [5.834, 2.175, 8.281], [2.793, 2.86, 9.829], [3.899, 4.96, 6.134], [1.584, 7.6, 11.797], [10.445, 3.09, 5.903], [4.702, 3.563, 6.462], [3.553, 6.16, 10.952], [0.727, 10.083, 12.025], [0.962, 5.124, 11.148], [5.09, 2.374, 14.506], [0.7, 4.333, 14.622], [3.544, 2.949, 11.277], [3.353, 1.595, 12.085], [9.224, 0.619, 10.364], [7.493, 2.953, 6.329], [2.399, 2.322, 14.746], [7.799, 6.855, 10.859], [8.583, 10.041, 12.538], [8.601, 5.646, 15.589], [9.209, 6.753, 8.695], [0.376, 6.528, 6.876], [5.028, 0.92, 8.945], [8.78, 7.746, 13.787], [9.854, 1.72, 9.359], [5.696, 10.062, 8.445], [9.309, 6.097, 7.246], [1.32, 4.409, 7.858], [4.464, 5.054, 11.646], [7.538, 10.204, 24.595], [5.527, 3.819, 22.832], [2.284, 2.468, 26.36], [5.788, 3.839, 24.885], [1.236, 7.772, 19.165], [2.362, 1.486, 21.844], [4.04, 6.423, 25.988], [2.11, 4.126, 22.808], [2.288, 3.838, 24.887], [4.156, 8.076, 21.858], [9.287, 9.09, 24.888], [8.67, 9.132, 22.596], [5.791, 5.278, 26.411], [6.068, 6.285, 19.26], [2.309, 6.3, 19.582], [7.536, 7.678, 24.403], [0.54, 6.425, 25.988], [0.535, 7.677, 24.403], [9.288, 7.719, 26.361], [6.995, 7.802, 20.418], [0.597, 5.755, 22.459], [5.79, 10.528, 26.41], [3.963, 0.47, 22.443], [5.427, 6.526, 22.345], [5.5, 2.138, 19.298], [6.998, 4.915, 20.636], [2.285, 7.718, 26.363], [9.811, 1.033, 22.543], [2.287, 9.089, 24.889], [7.54, 6.424, 25.987], [4.033, 7.677, 24.404], [0.759, 5.213, 20.574], [0.538, 1.175, 25.985], [0.538, 10.202, 24.597], [8.963, 4.373, 20.509], [6.248, 0.92, 16.752], [2.751, 5.347, 17.956], [8.137, 3.027, 18.713], [0.534, 2.426, 24.401], [5.814, 1.229, 22.014], [4.24, 7.136, 19.912], [9.366, 1.427, 19.023], [7.513, 7.485, 22.233], [9.288, 10.528, 26.411], [4.031, 2.426, 24.402], [6.034, 3.087, 20.975], [0.54, 4.954, 24.598], [2.289, 10.527, 26.412], [2.535, 6.63, 21.936], [5.785, 2.469, 26.356], [2.681, 9.264, 22.819], [4.033, 5.04, 22.357], [2.291, 5.276, 26.412], [4.038, 1.175, 25.986], [9.285, 2.469, 26.357], [4.038, 4.953, 24.597], [5.786, 7.719, 26.359], [9.288, 3.84, 24.885], [6.543, 7.467, 17.792], [7.539, 1.176, 25.984], [4.037, 10.202, 24.598], [7.94, 2.603, 21.355], [8.352, 0.163, 20.254], [5.787, 9.09, 24.886], [7.908, 0.644, 22.156], [7.534, 2.429, 24.4], [10.402, 2.7, 20.345], [0.606, 2.444, 22.24], [9.289, 5.278, 26.411], [5.719, 9.109, 22.792], [7.539, 4.955, 24.595], [7.6, 3.314, 16.109], [5.826, 4.827, 17.892], [5.333, 0.118, 13.026], [5.414, 0.337, 15.095], [6.144, 2.858, 17.475], [9.156, 4.264, 17.176], [9.778, 6.003, 14.103], [2.566, 2.697, 18.983], [4.077, 2.65, 16.812], [1.291, 9.56, 16.161], [4.04, 9.852, 20.821], [10.39, 1.736, 14.709], [9.303, 4.538, 12.515], [0.727, 6.94, 14.941], [0.705, 0.587, 18.686], [9.044, 0.245, 17.289], [7.856, 2.373, 13.662], [3.32, 9.599, 11.481], [5.803, 6.367, 15.599], [0.245, 0.76, 16.568], [9.847, 4.065, 22.624], [4.185, 4.28, 20.598], [5.902, 9.849, 18.878], [1.957, 5.674, 16.033], [8.856, 5.475, 18.838], [7.177, 9.741, 14.763], [3.077, 7.426, 15.93], [9.553, 7.807, 17.464], [9.248, 6.438, 21.943], [3.3, 4.152, 12.405], [0.624, 9.475, 21.034]]}, "run_times": ["melt and quench of 2 cells with the learned potential PET-MAD, 64 runs (174 atoms): 2,303 to 6,166 s each on 4 vCPUs (AMD EPYC, Intel Xeon).", "r²SCAN relaxation, 127 runs (174 atoms): 258 to 2,136 s each on 16 vCPUs (AMD EPYC, Intel Xeon).", "HSE06 single point, 4 runs (174 atoms): 678 to 1,135 s each on 16 vCPUs (AMD EPYC)."]}